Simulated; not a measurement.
{"material": "amorphous SiO₂/largely crystalline HfO₂ with an oxide layer of 75% Sr and 25% Ta", "family": "dipole layers between amorphous silica and largely crystalline hafnia", "design": {"dopant": "Sr", "codopant": "Ta", "share": 25}, "added_cations_1e14_per_cm2": {"Sr": 5.44, "Ta": 1.81}, "method": "Learned potentials made this structure. NEP89 quenched the two films, and PET-MAD relaxed them, and then, with every mass set to 25 u, melted the middle of the stack at 5000 K, held it at 3200 K for 4.5 ps, cooled it to 1400 K in 9 ps and then to 100 K, and relaxed it. r²SCAN at 500 eV (PAW, Γ point, dipole correction) then relaxed it for up to 12 steps, towards 0.12 eV/Å. Atoms tagged 0 stayed where the potentials put them, and those tagged 2 moved as one body. The undoped stacks' and crystalline oxides' values were calculated beforehand in the DFT code, with the same PAW files. A threshold shift is the vacuum step of a blank, which is the same stack with a layer of HfO₂, less this stack's.", "check_against_measurements": "This method missed its check: for six elements, differences between mean shifts were 0.32 V off, where 0.25 was allowed and predicting no change gives 0.44. That supports a large change's direction, and not its size. The other quantities are unchecked. Measured with Sr alone, in other stacks: the most negative of five caps of unknown dose (Kirsch et al., Applied Physics Letters, 2008), whose shifts were 0.25 to 0.6 V in size (Sivasubramani et al., VLSI Symposium 2007).", "limits": "There is no silicon channel, gate metal or fixed charge, and the layer was put at the interface by hand. The potentials have no explicit long-range electrostatics. PET-MAD's energies favour large dipoles more than r²SCAN's do, so it probably exaggerates differences between layers. The slab's free faces can set its gap. The melt's height is fixed by an assumed volume for each oxide, which the added thickness mostly repeats.", "note": "This is one small glass. Its step scatters from glass to glass by 0.6 to 1.2 V, depending on the layer, so only the mean of many is a prediction. A state's shares are as the DFT code divides it among the atoms, and another division would give other shares.", "zero_of_the_shifts": "The blank only adds HfO₂ to HfO₂, which should shift nothing, yet its vacuum step lies 0.26 ± 0.05 V from that of the stack with no layer, for an unknown cause. So the zero of these shifts is unsure by about that much, and those from the blank were mostly more negative than the measured ones.", "threshold_shift_of_all_cells_V": {"mean": -0.908, "standard_error": 0.078, "cells": 128, "mean_from_the_stack_with_no_layer": -0.643}, "r2SCAN": {"vacuum_step_hafnia_less_silica_eV": -1.04, "slab_gap_eV": 3.77, "highest_filled_state_shares": {"O": 0.95, "Si": 0.02, "Hf": 0.01, "Sr": 0.02, "Ta": 0.0}, "lowest_empty_state_shares": {"O": 0.38, "Si": 0.01, "Hf": 0.08, "Sr": 0.01, "Ta": 0.53}, "threshold_shift_V": -0.821, "largest_force_left_eV_per_angstrom": 0.093, "dopants": {"Sr": {"effective_coordination_number": 5.37, "oxygen_bond_angstrom": 2.547, "share_of_its_oxygens_on_Si": 0.56, "share_of_its_oxygens_on_Hf": 0.56}, "Ta": {"effective_coordination_number": 4.56, "oxygen_bond_angstrom": 1.928, "share_of_its_oxygens_on_Si": 0.1, "share_of_its_oxygens_on_Hf": 0.9}}, "Si_O_Si_bridges": 42, "oxygens_on_one_Si": 12, "O_O_bonds": 0}, "structure_from_the_learned_potentials": {"cell_angstrom": [10.5, 10.5, 29.0], "elements": "O O O O Si O Si O O O O O Si O O Si Si Si O Si Si O O O Si O Si O O Si O O O Si O O O O O Si Si O O Si O O O O O Si Si O O O O O O Si Si O Si O O O Si Si O O Si O O Si O Hf Hf O O O O O O O O O O O O Hf O O Hf Hf O O O Hf Hf O O Hf O Hf Hf O Hf Hf Hf Hf O O Hf O Hf O O O O O O O O O O Hf O O O O Hf Hf Hf Hf O O O O Hf O Hf O O Hf O O Sr Ta O Sr O Sr O Sr Ta O O Sr O O O Sr O O O", "tags": "0100111100100001010001101111000100100000111011001000101111110001101011012121122222111221122212221112111211211122221211112111212221121222222121111111111111111111111", "positions_angstrom": [[7.958, 3.794, 7.529], [6.203, 8.444, 9.866], [5.118, 6.359, 5.228], [9.864, 5.05, 5.978], [2.975, 9.497, 9.481], [0.986, 2.82, 9.757], [4.444, 4.168, 10.164], [4.099, 7.341, 12.826], [9.252, 0.925, 7.68], [0.346, 1.408, 5.547], [7.708, 3.848, 14.012], [6.62, 9.999, 7.542], [1.799, 3.466, 8.491], [5.679, 4.941, 7.317], [5.818, 0.955, 5.37], [0.63, 7.094, 11.888], [1.825, 1.175, 6.224], [7.551, 10.381, 11.488], [1.164, 7.209, 6.435], [4.845, 2.131, 5.92], [5.746, 4.946, 5.685], [5.961, 3.829, 9.562], [8.539, 1.367, 15.151], [1.703, 10.051, 6.23], [1.059, 1.344, 10.533], [4.294, 3.319, 11.51], [7.25, 7.742, 10.914], [6.651, 7.133, 12.265], [5.318, 7.782, 7.558], [0.31, 5.913, 7.009], [3.46, 8.271, 5.884], [4.41, 5.785, 10.631], [8.858, 8.914, 8.709], [5.643, 9.071, 8.492], [3.311, 8.356, 10.576], [2.117, 8.838, 8.309], [7.311, 4.863, 5.22], [4.976, 3.59, 5.168], [1.847, 2.175, 7.512], [2.095, 8.552, 6.71], [9.418, 7.48, 9.312], [8.446, 0.726, 12.575], [2.046, 9.406, 15.356], [9.296, 1.217, 6.05], [10.235, 6.019, 12.636], [3.279, 3.884, 9.056], [4.357, 10.012, 8.809], [9.771, 6.56, 8.035], [8.169, 6.728, 10.048], [6.4, 3.652, 8.001], [5.002, 7.804, 5.958], [8.697, 2.614, 5.474], [0.129, 7.604, 10.404], [8.28, 0.032, 5.501], [7.772, 0.518, 9.985], [1.049, 8.394, 12.839], [6.339, 10.449, 16.584], [9.048, 0.044, 9.043], [8.794, 0.195, 14.043], [2.047, 6.268, 11.596], [6.719, 10.214, 5.905], [3.318, 1.574, 5.647], [5.481, 2.404, 7.43], [1.337, 1.712, 12.058], [0.776, 8.869, 14.389], [8.514, 4.124, 6.032], [2.384, 0.354, 10.158], [6.064, 8.851, 5.28], [8.563, 3.078, 15.123], [6.074, 10.134, 12.052], [1.253, 4.799, 7.742], [3.513, 6.944, 11.368], [6.171, 2.444, 22.008], [6.111, 0.362, 18.572], [7.636, 2.442, 23.401], [9.652, 7.601, 20.058], [10.235, 4.278, 20.142], [0.918, 5.945, 22.011], [0.918, 9.449, 22.008], [0.921, 2.448, 22.018], [8.894, 9.458, 21.81], [3.682, 7.698, 23.767], [4.975, 0.605, 20.216], [3.154, 1.605, 16.078], [5.157, 2.194, 18.124], [6.488, 4.19, 23.83], [3.645, 9.459, 21.812], [9.869, 9.404, 19.27], [7.912, 3.493, 16.58], [3.68, 4.196, 23.778], [5.058, 7.693, 22.301], [7.64, 5.941, 23.4], [4.86, 8.278, 15.728], [1.243, 7.697, 23.82], [8.896, 2.445, 21.819], [5.052, 0.695, 22.3], [3.916, 10.099, 15.906], [4.19, 9.897, 18.007], [5.138, 4.457, 16.668], [10.302, 0.698, 22.303], [10.434, 2.602, 18.141], [5.564, 8.326, 13.716], [3.143, 9.589, 19.716], [6.493, 7.692, 23.826], [5.727, 6.577, 16.668], [6.643, 3.667, 18.051], [7.641, 9.446, 23.397], [3.777, 2.327, 19.686], [10.015, 0.656, 20.173], [1.906, 4.64, 16.426], [2.39, 5.945, 23.397], [6.168, 9.444, 22.011], [2.389, 2.446, 23.405], [8.928, 4.196, 23.774], [4.039, 6.671, 17.721], [1.236, 0.694, 23.829], [1.984, 5.815, 19.264], [9.752, 9.776, 17.211], [2.418, 0.904, 19.822], [4.555, 10.142, 14.07], [8.927, 0.694, 23.775], [7.695, 9.512, 18.652], [4.772, 4.203, 20.085], [8.765, 5.815, 19.478], [6.485, 0.695, 23.826], [1.368, 8.966, 18.975], [3.678, 0.698, 23.774], [1.24, 4.198, 23.832], [10.305, 7.697, 22.298], [9.178, 2.46, 19.68], [3.875, 6.007, 19.607], [10.304, 4.194, 22.306], [9.974, 5.728, 17.921], [8.895, 5.947, 21.814], [8.932, 7.698, 23.767], [3.648, 5.942, 21.814], [2.389, 9.449, 23.395], [3.645, 2.45, 21.819], [5.052, 4.191, 22.305], [10.361, 10.263, 14.255], [6.169, 5.94, 22.015], [0.938, 4.35, 18.318], [4.457, 7.825, 20.189], [7.79, 4.015, 19.71], [5.613, 4.715, 13.173], [3.457, 3.528, 16.258], [6.893, 5.795, 18.27], [0.583, 1.276, 16.237], [7.905, 9.412, 14.579], [1.589, 7.272, 17.097], [7.605, 7.633, 16.624], [1.207, 3.963, 13.118], [7.944, 9.4, 16.64], [3.531, 3.792, 14.436], [10.153, 3.36, 14.986], [3.936, 1.018, 12.167], [7.58, 1.742, 18.707], [10.342, 0.405, 9.984], [0.068, 7.704, 15.207], [8.72, 6.247, 14.476], [2.746, 3.306, 18.308], [8.284, 8.917, 11.424], [6.187, 6.494, 14.703]]}, "structure_after_r2SCAN": {"cell_angstrom": [10.5, 10.5, 29.0], "elements": "O O O O Si O Si O O O O O Si O O Si Si Si O Si Si O O O Si O Si O O Si O O O Si O O O O O Si Si O O Si O O O O O Si Si O O O O O O Si Si O Si O O O Si Si O O Si O O Si O Hf Hf O O O O O O O O O O O O Hf O O Hf Hf O O O Hf Hf O O Hf O Hf Hf O Hf Hf Hf Hf O O Hf O Hf O O O O O O O O O O Hf O O O O Hf Hf Hf Hf O O O O Hf O Hf O O Hf O O Sr Ta O Sr O Sr O Sr Ta O O Sr O O O Sr O O O", "tags": "0100111100100001010001101111000100100000111011001000101111110001101011012121122222111221122212221112111211211122221211112111212221121222222121111111111111111111111", "positions_angstrom": [[7.958, 3.794, 7.529], [6.194, 8.438, 9.852], [5.118, 6.359, 5.228], [9.864, 5.05, 5.978], [2.956, 9.533, 9.465], [0.952, 2.84, 9.74], [4.428, 4.222, 10.123], [4.019, 7.33, 12.769], [9.252, 0.925, 7.68], [0.346, 1.408, 5.547], [7.391, 3.894, 13.845], [6.62, 9.999, 7.542], [1.799, 3.466, 8.491], [5.679, 4.941, 7.317], [5.818, 0.955, 5.37], [0.529, 7.155, 11.862], [1.825, 1.175, 6.224], [7.39, 10.438, 11.381], [1.164, 7.209, 6.435], [4.845, 2.131, 5.92], [5.746, 4.946, 5.685], [5.95, 3.865, 9.552], [8.16, 1.442, 15.071], [1.703, 10.051, 6.23], [0.99, 1.353, 10.503], [4.258, 3.401, 11.475], [7.234, 7.779, 10.926], [6.606, 7.212, 12.273], [5.318, 7.782, 7.558], [0.31, 5.913, 7.009], [3.46, 8.271, 5.884], [4.309, 5.844, 10.544], [8.858, 8.914, 8.709], [5.643, 9.071, 8.492], [3.244, 8.412, 10.582], [2.117, 8.838, 8.309], [7.311, 4.863, 5.22], [4.976, 3.59, 5.168], [1.847, 2.175, 7.512], [2.095, 8.552, 6.71], [9.396, 7.484, 9.297], [8.162, 0.895, 12.464], [1.708, 9.568, 15.221], [9.296, 1.217, 6.05], [10.087, 6.106, 12.589], [3.283, 3.875, 9.015], [4.357, 10.012, 8.809], [9.771, 6.56, 8.035], [8.161, 6.76, 10.073], [6.4, 3.652, 8.001], [5.002, 7.804, 5.958], [8.697, 2.614, 5.474], [0.103, 7.654, 10.362], [8.28, 0.032, 5.501], [7.674, 0.532, 9.879], [0.891, 8.497, 12.763], [5.839, 10.704, 16.397], [9.001, 0.043, 9.027], [8.453, 0.314, 13.923], [1.941, 6.319, 11.584], [6.719, 10.214, 5.905], [3.318, 1.574, 5.647], [5.481, 2.404, 7.43], [1.254, 1.703, 12.029], [0.464, 9.017, 14.252], [8.514, 4.124, 6.032], [2.323, 0.401, 10.072], [6.064, 8.851, 5.28], [8.193, 3.159, 15.009], [5.911, 10.141, 11.921], [1.253, 4.799, 7.742], [3.409, 6.974, 11.323], [5.551, 2.65, 21.792], [5.577, 0.569, 18.386], [7.016, 2.648, 23.184], [9.118, 7.787, 19.852], [9.71, 4.482, 19.903], [0.298, 6.151, 21.795], [0.298, 9.655, 21.792], [0.301, 2.654, 21.801], [8.274, 9.664, 21.594], [3.062, 7.904, 23.551], [4.396, 0.813, 20.003], [2.793, 1.78, 15.841], [4.628, 2.404, 17.927], [5.868, 4.396, 23.614], [3.025, 9.665, 21.595], [9.352, 9.6, 19.107], [7.474, 3.635, 16.415], [3.06, 4.402, 23.561], [4.438, 7.899, 22.085], [7.021, 6.148, 23.183], [4.56, 8.452, 15.575], [0.623, 7.903, 23.604], [8.276, 2.652, 21.602], [4.432, 0.901, 22.084], [3.598, 10.275, 15.699], [3.7, 10.062, 17.806], [4.715, 4.629, 16.424], [9.682, 0.904, 22.086], [9.912, 2.779, 17.921], [5.415, 8.468, 13.613], [2.609, 9.798, 19.5], [5.874, 7.899, 23.61], [5.328, 6.769, 16.522], [6.156, 3.832, 17.85], [7.021, 9.652, 23.18], [3.219, 2.53, 19.466], [9.468, 0.863, 19.972], [1.456, 4.851, 16.198], [1.77, 6.151, 23.18], [5.548, 9.65, 21.795], [1.769, 2.652, 23.189], [8.308, 4.403, 23.558], [3.576, 6.791, 17.514], [0.616, 0.901, 23.613], [1.444, 5.973, 19.016], [9.28, 9.983, 17.067], [1.862, 1.109, 19.547], [4.292, 10.239, 13.886], [8.308, 0.9, 23.559], [7.186, 9.778, 18.493], [4.195, 4.402, 19.876], [8.262, 6.003, 19.252], [5.865, 0.901, 23.61], [0.848, 9.151, 18.786], [3.058, 0.904, 23.557], [0.62, 4.405, 23.616], [9.686, 7.904, 22.082], [8.66, 2.662, 19.463], [3.316, 6.198, 19.403], [9.684, 4.4, 22.09], [9.443, 5.91, 17.653], [8.275, 6.154, 21.598], [8.312, 7.905, 23.551], [3.028, 6.149, 21.598], [1.769, 9.656, 23.179], [3.025, 2.656, 21.603], [4.433, 4.397, 22.089], [10.015, 10.378, 14.105], [5.549, 6.147, 21.799], [0.393, 4.535, 18.026], [3.878, 8.03, 19.97], [7.275, 4.207, 19.506], [5.286, 4.842, 13.201], [3.018, 3.716, 16.072], [6.432, 5.975, 18.088], [0.253, 1.366, 16.162], [7.493, 9.559, 14.417], [1.173, 7.459, 16.923], [7.184, 7.892, 16.557], [0.865, 3.978, 13.012], [7.476, 9.655, 16.495], [3.092, 3.985, 14.257], [9.789, 3.421, 14.908], [3.837, 1.137, 12.041], [7.044, 1.949, 18.518], [10.258, 0.423, 9.999], [-0.297, 7.876, 15.052], [8.47, 6.284, 14.397], [2.194, 3.447, 18.045], [8.21, 9.015, 11.415], [5.971, 6.637, 14.643]]}, "run_times": ["melt and quench of 2 cells with the learned potential PET-MAD, 64 runs (163 atoms): 2,571 to 5,003 s each on 4 vCPUs (AMD EPYC, Intel Xeon).", "r²SCAN relaxation, 128 runs (163 atoms): 130 to 856 s each on 16 vCPUs (AMD EPYC, Intel Xeon).", "HSE06 single point, 4 runs (163 atoms): 419 to 709 s each on 16 vCPUs (AMD EPYC, Intel Xeon)."]}